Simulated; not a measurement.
{"material": "A monolayer of Al₂Se₃, of α-In₂Se₃'s type", "series": ["A monolayer of Al₂Se₃: the biaxial strain changes", "Monolayers of α-In₂Se₃'s type, with X and Al: the element X changes", "Monolayers of α-In₂Se₃'s type, with Se and X: the element X changes", "Monolayers of α-In₂Se₃'s type, with X–Al–Se–Al–Se from the bottom: the element X changes", "Monolayers of α-In₂Se₃'s type, with Se–Al–X–Al–Se from the bottom: the element X changes", "Monolayers of α-In₂Se₃'s type, with Se–Al–Se–X–Se from the bottom: the element X changes", "Monolayers of α-In₂Se₃'s type, with Se–Al–Se–Al–X from the bottom: the element X changes"], "method": "Plane-wave PAW DFT in VASP, with static nuclei and a dipole correction, for a free-standing layer. It's relaxed in r²SCAN+rVV10 at 500 eV and 9×9 k-points, and everything is relaxed again in each of r²SCAN, PBEsol and LDA. The polar form's lattice is relaxed. HSE06 gives single points on the r²SCAN+rVV10 structures, at 350 eV and 9×9 k-points. Levels are generalised Kohn–Sham ones, on the mesh and the lines of symmetry, or for HSE06 on its mesh and at the main method's edges and valleys. Spin–orbit coupling is left out unless it's named, and starts with spin were tried in r²SCAN+rVV10. The layer's type of structure is assumed, and it may never have been made in that form. The polar form is tested by shaking it and relaxing it again without symmetry, in one cell. A reversal is the same in every cell, on the polar form's lattice. Its path is a climbing-image elastic band without symmetry, by way of the lowest of several forms that lie midway between the polarities. Any other of those that lies under that band's top gets a band too, and the lowest top, to within 1%, is the barrier. It's tested for a lower way beside it, by its curvatures or, if it's a midway form, by a shake. HSE06's barrier is only the highest of its energies at the summits and wells of r²SCAN+rVV10's path, and not its own saddle's. Real layers switch by nuclei and moving walls, so the barrier gives no coercive field or Curie temperature. The FFT grids are set by hand, so that compared runs share them, and VASP warns wherever one is under its accurate size.", "definitions": "The cell is hexagonal, with 5 atoms. In the polar form the planes are stacked as AbBcA from the bottom, so that the lower metal is fourfold and the upper one sixfold, and reversal swaps those. The polar shift is the middle anion's height over the metals' mean. A metal counts as sixfold if its second distance to that anion is under 1.38 times its first, unless both metals' are over 1.3 times and they have slid over 0.3 of the lattice constant from the stacking AbCaB. The potential's step is the electrostatic potential in the vacuum above less that below, and so is positive where the dipole points up. An electron's vacuum level is that much higher below than above. The polarisation is the dipole per area, which is ε₀ times the step. The barrier is the top of the path over the polar form, with that form's lattice held.", "known_errors": ["Against measurements, r²SCAN+rVV10's mean absolute error, as a share of their mean, is 0.4% for lattice constants (16 values; 8% in changes between like cases, with 15 of 16 the right way; mark met); 21% for polar displacements in the types of NbOI₂ and CuInP₂S₆ (8 values, mostly too low; 33% in changes between like cases, with 5 of 5 the right way; mark missed); 5% for the metals' pairing in NbOI₂'s type (3 values, mostly too high; 16% in changes between like cases, with 3 of 3 the right way; mark met); and it's right on whether one cell is polar, antipolar or centred for 17 of 17 compounds (mark met). The marks are our own, and were set beforehand. Nearly all those measurements are of bulk crystals, and some at room temperature. They don't include the lattices of SnS, SnSe, GeS or GeSe, on which the methods differ far more.", "Polarisations and barriers weren't checked against measurements. In an early sample of these monolayers, r²SCAN+rVV10's barriers differ from the RPA's by 4.6% (4 cases, mostly above, and 8% at worst). A barrier depends steeply on the lattice. Repeats with other shakes and four times the search found no lower form, and moved the relaxed barriers by up to 0.2 meV a cell in SnS, GeSe and In₂Se₃, and 2.5 meV (0.9%) in CuInP₂S₆.", "In an early sample, Quantum ESPRESSO differs from VASP by 0.1% (2 cases, mostly below, and 0.8% at worst) in the polarisation, and 3.0% (2 cases, and 47% at worst) in the barrier. Each such percentage is the sum of the differences' sizes over the sum of the values'. A later case can differ by more than the sample's worst.", "Band edges and gaps weren't checked against measurements. These methods' gaps, HSE06's included, are usually under a free layer's quasiparticle gap."], "verdict": {"r²SCAN+rVV10": "The polar form is a local minimum.", "r²SCAN": "The polar form is a local minimum.", "PBEsol": "The polar form is a local minimum.", "LDA": "The polar form is a local minimum.", "methods_agree_on_whether_it_has_a_stable_polar_form": "yes", "lower_forms": "Another form, listed below or met on the path of reversal, lies under it by at least 9 meV a cell in PBEsol and 12 meV a cell in LDA."}, "form_relaxed_from_a_polar_start": {"r²SCAN+rVV10": {"lattice_A": [3.749], "thickness_A": 6.21, "polar_shift_A": 0.357}, "r²SCAN": {"lattice_A": [3.762], "thickness_A": 6.2, "polar_shift_A": 0.356}, "PBEsol": {"lattice_A": [3.739], "thickness_A": 6.24, "polar_shift_A": 0.376}, "LDA": {"lattice_A": [3.713], "thickness_A": 6.2, "polar_shift_A": 0.374}, "r²SCAN+rVV10_bonds_A": ["Al: 1 Se at 2.30, 3 Se at 2.43", "Al: 3 Se at 2.48, 3 Se at 2.68"], "polarisation_pC_per_m": {"r²SCAN+rVV10": -17.25, "r²SCAN": -17.14, "PBEsol": -15.82, "LDA": -16.05, "HSE06": -17.31}, "potential's_step_V": {"r²SCAN+rVV10": -1.948, "r²SCAN": -1.936, "PBEsol": -1.787, "LDA": -1.813, "HSE06": -1.955}, "gap_eV": {"r²SCAN+rVV10": 2.016, "r²SCAN": 2.057, "PBEsol": 1.553, "PBEsol with spin–orbit coupling": 1.489, "LDA": 1.51, "HSE06": 2.385}, "valence_and_conduction_edges_against_the_vacuum_above_eV": {"r²SCAN+rVV10": [-6.856, -4.84], "r²SCAN": [-6.863, -4.806], "PBEsol": [-6.457, -4.904], "PBEsol with spin–orbit coupling": [-6.389, -4.901], "LDA": [-6.632, -5.121], "HSE06": [-7.112, -4.728]}, "their_places": {"r²SCAN+rVV10": ["0.22 of the way from Γ to M", "M"], "PBEsol with spin–orbit coupling": ["Γ", "M"], "HSE06": ["0.24 of the way from Γ to M", "M"]}}, "other_forms'_energies_on_that_lattice_meV_per_cell": {"with sixfold metals and the middle anion centred (AbCaB)": {"r²SCAN+rVV10": 288.39, "r²SCAN": 333.39, "PBEsol": 119.89, "LDA": 114.41, "HSE06": 295.13}, "with sixfold metals and the middle anion off-centre": {"r²SCAN+rVV10": 144.93, "r²SCAN": 173.68, "PBEsol": 33.25, "LDA": 29.33}, "polar, but stacked as AbBaC": {"r²SCAN+rVV10": 0.2, "r²SCAN": 0.03, "PBEsol": 2.28, "LDA": 2.31}}, "other_forms'_energies_on_their_own_lattices_meV_per_cell": {"with sixfold metals and the middle anion centred (AbCaB)": {"r²SCAN+rVV10": 225.1, "r²SCAN": 267.51, "PBEsol": 59.76, "LDA": 56.21}, "with sixfold metals and the middle anion off-centre": {"r²SCAN+rVV10": 98.08, "r²SCAN": 126.32, "PBEsol": -8.57, "LDA": -12.03}, "polar, but stacked as AbBaC": {"r²SCAN+rVV10": 0.2, "r²SCAN": 0.02, "PBEsol": 2.25, "LDA": 2.28}}, "reversal_with_the_lattice_held": {"barrier_meV_per_cell": {"r²SCAN+rVV10": 144.93, "r²SCAN": 173.68, "PBEsol": 67.32, "LDA": 66.63, "HSE06": 139.08}, "methods_agree_that_the_top_is_above_the_polar_form": "yes", "route": {"r²SCAN+rVV10": "By the form with sixfold metals and the middle anion off-centre, which is its top to within 0.5 meV.", "r²SCAN": "By the form with sixfold metals and the middle anion off-centre, which is its top to within 0.5 meV.", "PBEsol": "By the form with sixfold metals and the middle anion off-centre, with a top on each side of that.", "LDA": "By the form with sixfold metals and the middle anion off-centre, with a top on each side of that."}, "r²SCAN+rVV10_path": {"note": "The second half is the first one's image.", "distance_over_all_atoms_A": [0.0, 0.28, 0.57, 0.87, 1.18, 1.49, 1.82, 2.14, 2.36], "energy_meV_per_cell": [0.0, 8.7, 30.1, 58.4, 87.4, 112.4, 129.9, 144.0, 144.9], "polar_shift_A": [0.36, 0.35, 0.34, 0.3, 0.25, 0.2, 0.13, 0.05, 0.0], "potential's_step_V": [-1.95, -1.94, -1.86, -1.72, -1.48, -1.22, -0.88, -0.38, 0.0], "bonds_at_the_top_A": ["Al: 1 Se at 2.42, 1 Se at 2.47, 2 Se at 2.50, 1 Se at 2.86, 1 Se at 3.23"], "largest_force_left_at_the_top_eV_per_A": 0.002}}, "other_forms_in_larger_cells": {"search": "The learned potential PET-MAD relaxed 96 shaken starts in cells of 1×1, 2×1, 1×2, 3×1 and 2×2, on the polar form's lattice. It found no other form lower than 10 meV an atom above the polar one."}, "r²SCAN+rVV10_structure_relaxed_from_a_polar_start": {"cell_A": [[3.247, -1.8746, 0.0], [3.247, 1.8746, 0.0], [0.0, 0.0, 21.0]], "fractional_positions": {"Se": "0.0000 0.0000 0.3522; 0.3333 0.3333 0.5148; 0.0000 0.0000 0.6477", "Al": "0.3333 0.3333 0.4052; 0.6667 0.6667 0.5904"}}, "run_times": ["r²SCAN+rVV10 relaxation in VASP, 6 runs (5 atoms): 102 to 234 s each on 8 vCPUs (AMD EPYC, Intel Xeon).", "r²SCAN+rVV10 single point and bands in VASP (5 atoms): 57 s on 16 vCPUs (Intel Xeon).", "r²SCAN+rVV10 relaxation in VASP, 8 runs (5 atoms): 297 to 936 s each on 16 vCPUs (AMD EPYC, Intel Xeon).", "r²SCAN+rVV10 elastic band in VASP (5 atoms): 830 s on 32 vCPUs (Intel Xeon).", "r²SCAN relaxation in VASP, 5 runs (5 atoms): 66 to 206 s each on 8 vCPUs (AMD EPYC).", "r²SCAN single point and bands in VASP (5 atoms): 60 s on 16 vCPUs (Intel Xeon).", "r²SCAN relaxation in VASP, 8 runs (5 atoms): 181 to 1,248 s each on 16 vCPUs (AMD EPYC, Intel Xeon).", "r²SCAN elastic band in VASP (5 atoms): 812 s on 32 vCPUs (AMD EPYC).", "PBEsol relaxation in VASP, 14 runs (5 atoms): 29 to 298 s each on 8 vCPUs (AMD EPYC, Intel Xeon).", "PBEsol single point and bands in VASP (5 atoms): 39 s on 8 vCPUs (AMD EPYC).", "PBEsol single point and bands with spin–orbit coupling in VASP (5 atoms): 125 s on 16 vCPUs (AMD EPYC).", "PBEsol elastic band in VASP (5 atoms): 443 s on 32 vCPUs (AMD EPYC).", "LDA relaxation in VASP, 14 runs (5 atoms): 30 to 497 s each on 8 vCPUs (AMD EPYC, Intel Xeon).", "LDA single point and bands in VASP (5 atoms): 27 s on 8 vCPUs (AMD EPYC).", "LDA elastic band in VASP (5 atoms): 349 s on 32 vCPUs (AMD EPYC).", "HSE06 single point in VASP, 3 runs (5 atoms): 185 to 337 s each on 32 vCPUs (AMD EPYC).", "r²SCAN+rVV10 single points with spin in VASP (5 atoms): 196 s on 16 vCPUs (AMD EPYC).", "r²SCAN+rVV10 single points with spin in VASP (5 atoms): 190 s on 8 vCPUs (AMD EPYC).", "a search for other forms with the learned potential PET-MAD (20 atoms): 245 s on 16 vCPUs (AMD EPYC)."]}